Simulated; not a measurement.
{"formula": "RbBa2CeBr8", "space_group": "P2/m", "property": "refractive index and optical absorption", "method": {"name": "r²SCAN+U by independent particles, moved to HSE06's gap, without excitons, local fields, phonons or spin–orbit coupling", "program": "dft", "known_error": "We have no test on magnets, and in our tests on 54 other crystals with direct gaps over 1.2 eV, it missed the refractive index measured below the gap by 3% on average."}, "notes": ["Spin–orbit coupling, which is left out, splits a partly filled f shell, and may change the gap and this spectrum markedly.", "The onsets share the error of HSE06's gap. We have no test on such magnets, and in our tests on 44 magnetic insulators of 3d metals HSE06 missed the measured gap by 0.7 eV on average.", "Coordinates of k are in the reciprocal axes of the conventional cell.", "The remaining notes are on the crystal's structure and ground state.", "In our tests on UO₂, CeO₂ and CeF₃, the gap in r²SCAN+U was about 1 to 3 eV too narrow (against the measured gaps in Chen and Kaltsoyannis, J. Phys. Chem. C 126, 11426, 2022; Lukens et al., Chemical Science, 2023; and Itoh et al., Journal of Luminescence, 2009).", "r²SCAN+U can choose the wrong magnetic order, or give one to a crystal that really has none."], "caution": "Some of these results are doubtful; see the notes after them.", "values": {"refractive_index_at_long_wavelengths": 1.6, "electronic_permittivity": 2.57, "refractive_index_at_589_nm": 1.62, "refractive_index_at_589_nm_by_polarisation": {"at 15° from c": 1.6, "at 14° from a": 1.62, "along b": 1.64}, "birefringence_at_long_wavelengths": 0.033, "birefringence_at_589_nm": 0.034, "abbe_number": 51, "onset_of_direct_absorption_at_1_per_μm_eV": 6.11, "onset_above_band_gap_eV": 1.27, "onset_of_direct_absorption_at_10_per_μm_eV": 7.71, "direct_absorption_at_589_nm_per_μm": 0, "efficiency_of_an_ideal_solar_cell_0.5_μm_thick_by_direct_absorption_percent": 0.0}, "structure": {"cell": {"a": 7.237, "b": 9.956, "c": 7.139, "beta": 90.71}, "sites": [["Rb", "1a", 0, 0, 0], ["Ba", "2l", 0.5, 0.249, 0.5], ["Ce", "1b", 0, 0.5, 0], ["Br", "2m", 0.254, 0, 0.3868], ["Br", "2n", 0.2382, 0.5, 0.3432], ["Br", "4o", 0.2384, 0.2868, 0.8624]], "relaxed_in": "r²SCAN+U (U = 1 eV on Ce)", "starting_structure": "a calculated one from the Alexandria database"}, "ground_state": {"method": "r²SCAN+U", "program": "dft", "energy_above_hull_meV_per_atom": 80, "magnetic_order": "ferromagnetic", "kind_of_order_is_decided_in_this_method": false}, "notes_on_the_results": {"notes": ["Every transition is moved up by 2.71 eV, which makes the least direct gap 4.84 eV, as in HSE06. That is also its band gap. The spectrum's run in the DFT code moved the transitions up by 2.02 eV, and our own script moved them from there to HSE06's direct gap, keeping their dipoles and finding the change in ε₁ by the Kramers–Kronig relation.", "The transition across r²SCAN+U's least direct gap, at the zone-boundary point k = (0.5, 0.5, 0), is forbidden or nearly so: its Kane energy 2|p|²/m is under 0.01 eV. The first transition at that point whose mean Kane energy is 1 eV or more lies 2.98 eV higher.", "Direct absorption that is under 1 per μm, but can still matter in a thick piece, begins at the least direct gap of 4.84 eV.", "The polarisations' onsets lie close together: their spread, from where one reaches 1 per μm to where all do, is 0.03 eV.", "Up to 12 eV, the mean ε₂, smoothed by 0.1 eV, has peaks of 0.24 at 6.5 eV and 3.8 at 9.7 eV.", "The mean indices, the absorption, its onsets and the efficiency are from n and k averaged over the three principal polarisations, whose permittivities are the eigenvalues of the complex tensor. The electronic permittivity is the mean of those eigenvalues in the static limit, and so needn't be the mean index squared.", "The shift exceeds the gap that it corrects, so the strength of the absorption near the edge is uncertain. Where that absorption is strong, the index is uncertain too, even at long wavelengths. In a magnet one shift for all transitions is crude, and those within an ion's own shell, which colour many such crystals, are missing. r²SCAN+U misplaces the f levels of Ce, so the transitions from or to them are unreliable.", "The remaining notes are on the crystal's structure and ground state.", "Started from a learned potential's guess instead, DFT relaxes the crystal into another form, with space group Pmmm and 37.31 Å³ per atom, which is 29 meV per atom lower, and which the energy above the hull doesn't count.", "The magnetic order is undecided, since the lowest states are too close to rank with confidence. The spins lie 7.1 Å or more apart and hardly couple, so they would be paramagnetic at all but the lowest temperatures."]}, "run_times": {"this_property": ["HSE06 single point with band energies (12 atoms, 16 k-points, bands at 4 k-points, spin-polarised): 11 min on 16 vCPUs (Intel Xeon).", "HSE06 single point with band energies (12 atoms, 16 k-points, bands at 4 k-points, spin-polarised): 6.6 min on 32 vCPUs (Intel Xeon).", "PBEsol+U single point (12 atoms, 4 k-points, spin-polarised): 22 s on 4 vCPUs (Intel Xeon).", "PBEsol+U single point (12 atoms, 4 k-points, spin-polarised): 8 s on 16 vCPUs (Intel Xeon).", "PBEsol+U search for the lowest filling of the orbitals (12 atoms, 4 k-points, spin-polarised, light settings): 43 s on 4 vCPUs (Intel Xeon).", "r²SCAN+U single point with independent-particle optics, 2 runs (12 atoms, 90 k-points, spin-polarised): 89 s (1 k-point for the optics, 50 empty bands) and 12 min (107 empty bands, k·p interpolation between the k-points) on 16 vCPUs (Intel Xeon).", "Together these used 10 vCPU-hours.", "Of these, the runs added for a hybrid functional (methods run: HSE06, PBEsol+U) used 6.5 vCPU-hours.", "Of these, the runs added for an absorption spectrum (methods run: r²SCAN+U) used 3.7 vCPU-hours.", "A calculation may also rest on runs that weren't added for it."]}}